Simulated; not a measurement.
{"formula": "Ba2EuNbO6", "space_group": "C2/c", "property": "magnetic ground state among collinear orders", "method": {"name": "r²SCAN", "program": "dft", "known_error": "On compounds whose moments are Eu's in our tests, it told rightly whether a magnet has a net moment or is an antiferromagnet in 40 of 65, gave a net moment to 25 of the 51 antiferromagnets, and gave moments to all 6 that have no magnetic order. Its competing phases and elements may have used one too. Put on one zero, their energies agreed within 0.13 meV per atom in nine of ten, but about one magnetic run in fifty ended in another state."}, "notes": ["The moments are spins alone, and a site's is that within a sphere whose radius is about 0.4 of its atom's shortest bond.", "The crystal's structure is within 0.1 Å of space group C2/m.", "r²SCAN puts Eu's filled 4f levels too high, which narrows the gap of a compound of divalent Eu or closes it, and its volume can be 5% too small. It also binds trivalent Eu too weakly, by about 0.6 eV for each Eu atom beyond its usual error, in our test against measurement.", "Beside the open 4f shell of trivalent Ce, Eu or Yb, the gap in r²SCAN usually opens at the 4f levels, and was 4 to 8 times too narrow in our tests on five oxides."], "caution": "Some of these results are doubtful; see the notes after them.", "values": {"magnetic_order": "ferromagnetic", "kind_of_order_is_decided_in_this_method": false, "net_moment_μB_per_formula_unit": 6.0, "magnetisation_T": 0.45, "site_moments_μB": {"Eu": 5.92}, "list_of_orders_from_another_structure_or_filling": [{"order": "spins opposed in half of the Eu–Eu pairs at 5.99 Å and half at 6.04 Å", "energy_meV_per_magnetic_atom": -151}, {"order": "spins opposed in all of the Eu–Eu pairs at 5.99 Å and half at 6.04 Å", "energy_meV_per_magnetic_atom": -150}, {"order": "parallel spins", "energy_meV_per_magnetic_atom": 0}, {"order": "spins opposed in none of the Eu–Eu pairs at 5.99 Å and all at 6.04 Å", "energy_meV_per_magnetic_atom": 1.8}]}, "structure": {"cell": {"a": 10.459, "b": 6, "c": 10.416, "beta": 108.93}, "sites": [["Ba", "8f", 0.1231, 0.2493, 0.6243], ["Eu", "4c", 0.25, 0.25, 0], ["Nb", "4e", 0, 0.249, 0.25], ["O", "8f", 0.1007, 0.0141, 0.3802], ["O", "8f", 0.1019, 0.484, 0.3788], ["O", "8f", 0.1428, 0.2468, 0.1606]], "relaxed_in": "r²SCAN", "starting_structure": "a calculated one from the Materials Project"}, "ground_state": {"method": "r²SCAN", "program": "dft", "energy_above_hull_meV_per_atom": 0}, "notes_on_the_results": {"notes": ["Opposed spins lay about as low or lower in the rougher runs, and that order may not have been relaxed in the structure by which parallel spins then gained, so the kind of order isn't decided.", "By their coarse meshes of k-points, the list's energies can be several meV off.", "The crystal's relaxation began in space group I4/m with 10 atoms in the primitive cell, and didn't keep that symmetry.", "Its Eu has a moment of about 6 μB, which marks it as trivalent, or nearly so. The real trivalent ion has no moment in its ground state, since its orbital moment, which is left out here, cancels its spin. r²SCAN also puts its one empty majority-spin 4f level at or just above the Fermi level, which closes any real gap or makes it far too narrow.", "This is the lowest state found from six collinear starts. The list's distances and energies, per Eu, are from rougher runs with fewer k-points, on the structure to which parallel spins first relaxed. With the two compared states relaxed and with the full k-points, the best other state lies 1.5 meV per Eu higher. In the list, the states at 0 and +1.8 are metals.", "Parallel spins gain 162 meV per Eu on leaving the crystal's symmetry, under which the electrons share a degenerate level's orbitals equally. That comes from filling some of those orbitals rather than others, together with the distortion, and mostly from the filling if the atoms hardly move.", "Spin–orbit coupling, which the search of orders leaves out, splits an f shell's levels by itself, so the real crystal may gain nothing by distorting.", "The list is from before parallel spins gained 162 meV per Eu, so its differences hold much of that gain, and aren't couplings of the spins."]}}